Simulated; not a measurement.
{"film": "amorphous In–Ga–Zn oxide (In:Ga:Zn = 5:1:3)", "defect": "one H in an oxygen vacancy", "method": "Plane-wave PAW DFT in VASP 6.6.1, with the potentials In_d, Ga_d_GW, Zn, O and H, at 450 eV, in a periodic amorphous cell of about 72 metal atoms, made self-consistent at the one k-point (¼, ¼, ¼). Each run begins with a rough one in PBEsol, which in a charged cell gives a BRMIX warning, as it starts from neutral atoms. Every run is a single point at a structure that r²SCAN relaxed in our DFT code, in a cell that a learned potential had quenched. A defect's structure is a minimum from a search about one site. It needn't be the lowest there, nor its charge the stable one. The cell has one defect for about 100 O, and a uniform background cancels any charge. Its O are matched to the perfect film's by the least movement, which also names any vacant site, and a distance from the defect is from the nearest of that site and its H. r²SCAN and LAK are meta-GGAs, and HSE06 is a screened hybrid. A shift is a core electron's binding energy, as XPS sees it, less its element's mean in the perfect cell. An initial-state shift has no hole, and is that of the depth of r²SCAN's 1s level, for the metals too. A shift with the hole comes from the cost in total energy of taking an electron from one atom's O 1s, In 3d, Ga 2p or Zn 2p shell and out of the cell, while the valence electrons relax, without spin, and the atoms and the other core electrons are held. That cost less the 1s level's depth is set against its mean over eight O, or two atoms of that metal, drawn at random from the perfect cell, and the difference is added to the initial-state shift. A defect's cell is aligned with the perfect one on the levels of the half of the atoms that lie furthest from the defect. The atoms described are any hydroxyl's O, the nearest metal to any H on metal and, where electrons are trapped, the nearby metal or pair of metals whose spheres gain most s electrons in r²SCAN. Beside an H, those must also match the metals that hold the electrons in our DFT code. If that leaves no O or no metal, the most changed one is added, which is that within 4 Å whose 1s level the defect moves most, up or down. In, Ga and Zn count as bonded to O within 2.65, 2.35 and 2.5 Å, and to H within 2.45, 2.2 and 2.25, and H to O within 1.3.", "film's_making": "The film is modelled by 6 cubic, periodic and stoichiometric cells of 168 atoms, with no surface and no hydrogen of their own. A learned potential cooled each from a melt, at 10 K/ps from 1,900 to 700 K, at no pressure. 2 more of this film's cells were dropped for beginning to crystallise. r²SCAN relaxed the cells to zero pressure, though a cube keeps a shear stress of about 1 GPa, and aged them: it put a vacancy (neutral, and +2) or a proton at each O, or a hydride beside each metal atom, relaxed, undid that and relaxed again, and kept any form that was over 0.04 eV lower with no O–O or metal–metal bond. A wider search can still find lower ones. A sputtered or ALD film isn't made so, and its structure may differ.", "known_errors": "An initial-state shift can have the wrong sign beside a defect: in our first 450 or so defects, r²SCAN's hole added 0.4 to 1.0 eV at a hydroxyl, and took 0.3 to 1.0 eV from a metal with trapped electrons, 0.2 ± 0.1 from a hydride's metal and 0.1 ± 0.2 from an O beside a vacancy. Beside a charged defect that was alone, with no free carriers, the shifts would be roughly 0.2 eV higher for each positive charge and lower for each negative one, which can be 100% of them, and that isn't added. The few drawn atoms leave the zero of the shifts with a hole unsure by about 0.04 eV, or 8% of a shift of 0.5 eV. In five defects' cells, a cutoff of 600 eV or four k-points moved r²SCAN's shifts by at most 0.01 eV, or 2% of their mean size. Between gases, such shifts were within about 5% of those of PySCF with all electrons, though each metal had only two or three gases. No larger cell was tried, and no second code has repeated a film.", "lab_check": "Against hydroxyls' measured O 1s shifts in eight crystalline hydroxides and oxyhydroxides, r²SCAN's were 14% (0.16 eV) off on average, mostly too small, which passes our bar of 25%. LAK's and HSE06's were 12% off. In amorphous InGaZnO₄, ZnGa₂O₄ and ZnAl₂O₄, seven separations of O 1s from a metal's line, less the same in that metal's own oxide, were 92% (0.23 eV) off in r²SCAN, which misses that bar, though the sources themselves scatter by 0.1 to 0.3 eV. The shifts of metal–metal bonds in GaSe and InSe had the right sign and were 33% too small, but are too few for a test. No shift at a vacancy or a hydride was checked.", "series": "XPS shifts: single H atoms in oxygen vacancies in amorphous In–Ga–Zn oxide (In:Ga:Zn = 5:1:3)", "cell": {"name": "cell 1, site 108", "atoms_with_no_defect": "In40 Ga8 Zn24 O96", "side_Å": 12.89, "film's_density_g/cm³": 6.31}, "charge": "+1", "hydrogen_is": "H on metal", "metals_about_the_vacant_site_in_the_perfect_film": "In2GaZn", "atoms_within_4_Å_of_the_defect_or_described_below,_by_their_numbers_in_this_cell,_xyz_in_Å": "the vacant site: 0.10 0.22 0.24; H 167: 0.00 0.00 0.00; Ga 41: -1.08 -1.19 -0.54; In 26: 0.44 -1.23 2.00; In 29: 2.17 0.50 -1.13; Zn 62: -0.13 2.74 0.43; O 154: -0.25 -2.63 0.32; O 89: 1.76 2.42 -0.25; O 90: -1.19 -1.09 -2.33; O 80: -1.21 -0.22 2.75; O 153: -2.70 -1.00 0.34; O 159: 1.90 -1.53 -1.81; O 137: 2.26 -1.77 1.08; O 143: -0.88 2.66 -1.36; In 31: -1.16 1.01 -2.80; O 147: 1.04 1.33 -2.79; O 141: 1.76 0.03 3.10; Zn 55: 1.69 -2.94 -0.42; Ga 40: -2.86 -0.62 2.13; Zn 58: 3.26 -0.24 1.98; O 133: -3.13 0.89 -1.61; O 104: -2.32 2.94 1.20; O 155: 3.90 0.63 0.28; Zn 64: -2.76 2.75 -0.72", "atoms": [{"line": "O 1s of atom 80", "is": "the most changed O within 4 Å", "neighbours_(and_how_many_O_each_metal_has)": "Ga at 1.81 Å (4 O), Zn at 1.93 Å (4 O), In at 2.08 Å (5 O)", "from_the_defect_Å": 2.86, "in_the_perfect_film": "Ga at 1.83 Å (4 O), Zn at 1.96 Å (4 O), In at 2.19 Å (6 O), In at 2.40 Å (6 O)", "moved_from_there_Å": 0.66, "initial-state_shift_in_r²SCAN_eV": 0.22, "of_which_the_change_from_the_perfect_film_eV": -0.41, "shift_with_the_hole_eV": {"r²SCAN": 0.5, "LAK": 0.51, "HSE06": 0.52}}, {"line": "Ga 2p of atom 41", "is": "the nearest metal to an H on metal", "neighbours": "O at 1.80, 1.86 and 1.87 Å; H at 1.70 Å; nearest metal In at 2.95 Å", "from_the_defect_Å": 1.7, "in_the_perfect_film": "O at 1.80, 1.88, 1.88 and 1.92 Å; nearest metal In at 2.91 Å", "moved_from_there_Å": 0.1, "initial-state_shift_in_r²SCAN_eV": 0.45, "of_which_the_change_from_the_perfect_film_eV": 0.26, "shift_with_the_hole_eV": {"r²SCAN": 0.25, "LAK": 0.26, "HSE06": 0.25}}], "other_atoms_within_4_Å": {"columns": "the atom (and its neighbours), its distance from the defect in Å, its initial-state shift in r²SCAN, and the change in that from the perfect film, in eV", "rows": ["In 26 (5 O and 1 H, was 6 O) 2.30 0.14 0.23", "In 29 (5 O, was 6 O) 2.49 0.59 0.39", "Zn 62 (4 O, was 5 O) 2.54 0.53 0.50", "O 154 (InGaZn2) 2.66 0.59 0.15", "O 89 (In3Zn) 2.81 0.26 0.41", "O 90 (InGaZn) 2.84 0.15 0.14", "O 153 (InGa2) 2.90 0.40 -0.13", "O 159 (InGaZn) 3.04 0.22 0.20", "O 137 (InZn3) 3.05 0.00 0.27", "O 143 (In2Zn2) 3.08 0.08 0.26", "In 31 (6 O) 3.20 0.07 0.21", "O 147 (In4) 3.26 0.09 0.33", "O 141 (In2Zn2) 3.30 -0.49 -0.09", "Zn 55 (4 O) 3.42 0.06 0.09", "Ga 40 (4 O) 3.62 -0.07 -0.38", "Zn 58 (4 O) 3.63 0.04 0.02", "O 133 (In3Zn, was In3) 3.63 -0.53 0.27", "O 104 (InZn3) 3.77 -0.01 -0.12", "O 155 (In3Zn) 3.82 0.22 0.08", "Zn 64 (4 O) 3.94 -0.14 -0.14"]}, "initial-state_shifts_in_r²SCAN_of_the_cell's_95_O": {"mean_change_from_the_perfect_film_of_the_13_within_4_Å_eV": 0.1, "greatest_eV": {"here": 1.04, "at_the_same_sites_in_the_perfect_film": 1.18}, "number_over_+0.8_eV": {"here": 2, "at_the_same_sites_in_the_perfect_film": 2}}, "rough_addition_to_the_shifts_beside_the_defect_if_it_were_alone,_with_no_background_or_free_carriers,_as_a_point_charge_in_the_film's_calculated_static_permittivity_eV": 0.18, "mean_seconds_for_one_hole_on_16_vCPUs,_with_the_last_two_starting_from_r²SCAN's_orbitals": {"the start in PBEsol": 208, "r²SCAN": 304, "LAK": 350, "HSE06": 1847}, "run_times": ["r²SCAN ground state, with core levels and field gradients, in VASP, 2 runs (168 atoms): 720 to 793 s each on 16 vCPUs (Intel Xeon).", "single points with a core hole in r²SCAN, then LAK, then HSE06, in VASP, 2 runs (168 atoms): 2,489 to 2,933 s each on 16 vCPUs (AMD EPYC).", "LAK ground state, with core levels and field gradients, in VASP (168 atoms): 478 s on 16 vCPUs (Intel Xeon).", "HSE06 ground state, with core levels and field gradients, in VASP (168 atoms): 3,071 s on 16 vCPUs (AMD EPYC)."]}